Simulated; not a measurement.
{"formula": "Y3ONS2", "space_group": "C2/m", "property": "point defect", "of": {"defect": "C on O's site"}, "method": {"name": "HSE06 supercell at one k-point, with the atoms held where r²SCAN left them after a search in PBEsol, and corrected for its size", "program": "VASP 6.6.1, with our DFT code for the band gap and the permittivities, and pydefect 0.10.1 for the correction"}, "notes": ["Charges from +4 to −2 were calculated, in a supercell of 56 atoms whose images lie 9.5 Å apart. There, at one mean-value k-point, away from Γ, VASP relaxed 25 defect structures with PBEsol, and then, with r²SCAN, the best at each charge that the defect held. A relaxation stops, often at its first step in the second functional, once it is predicted to gain under 4 meV more in the first or 8 meV in the second, and that gain is counted. One that runs out of steps may have up to 50 meV left. The size correction (after Kumagai and Oba) uses a static permittivity of 12.4 to 14.9 by axis.", "The remaining notes are on the crystal's structure and ground state.", "The gap in r²SCAN is typically 20 to 30% too narrow, by our tests."], "caution": "Some of these results are doubtful; see the notes after them.", "values": {"host_band_gap_eV": 3.24, "stable_charges": [4, 3, -1, -2], "further_charges_may_be_stable": true, "transition_levels": [{"charges": "+4/+3", "above_valence_band_eV": 1.18, "below_conduction_band_eV": 2.05}, {"charges": "+3/-1", "above_valence_band_eV": 2.1, "below_conduction_band_eV": 1.14}, {"charges": "-1/-2", "above_valence_band_eV": 2.63, "below_conduction_band_eV": 0.61}]}, "structure": {"cell": {"a": 15.134, "b": 3.825, "c": 9.522, "beta": 99.54}, "sites": [["Y", "4i", 0.0524, 0, 0.2625], ["Y", "4i", 0.1967, 0, 0.672], ["Y", "4i", 0.3895, 0, 0.0555], ["O", "4i", 0.4599, 0, 0.8613], ["N", "4i", 0.0951, 0, 0.8055], ["S", "4i", 0.2152, 0, 0.1519], ["S", "4i", 0.3648, 0, 0.5302]], "relaxed_in": "r²SCAN", "starting_structure": "a calculated one, made by putting other elements into a structure from the Materials Project or the Crystallography Open Database and relaxing it with the learned potential PET-OMat"}, "ground_state": {"method": "r²SCAN", "program": "our DFT code", "energy_above_hull_meV_per_atom": 7, "magnetic_order": "none"}, "notes_on_the_results": {"notes": ["VASP then ran HSE06 on seven of the defect's structures and on the perfect cell, with the atoms held. Those are the states that were stable in r²SCAN or might become so, and the hybrid hasn't tested any other charge. The valence-band top is the perfect cell's highest level, moved by r²SCAN's step from its k-point to the true top, and the gap of 3.2 eV is HSE06's by our DFT code.", "As the Fermi level rises through the gap, the defect's charge goes from +4 to +3, then −1, then −2. (+4/+3) lies 1.18 eV above the valence-band top and 2.05 eV below the conduction-band bottom. (+3/−1) lies 2.10 eV above the valence-band top and 1.14 eV below the conduction-band bottom. It takes more than one electron at once (negative U), and there the charge +2 lies 1.12 eV higher, +1 lies 0.38 eV higher and 0 lies 0.21 eV higher. (−1/−2) lies 2.63 eV above the valence-band top and 0.61 eV below the conduction-band bottom.", "Counting from the valence-band top, the study from r²SCAN's energies, in the same gap, has (+4/+3) at 1.13 eV; (+3/−1) at 2.01 eV; (−1/−2) at 2.64 eV.", "At a charge of −2, it has 4 Y at 2.20 to 2.26 Å and 1 O at 2.85 Å, where O had 4 Y at 2.24 to 2.29 Å and 1 O at 2.72 Å. At a charge of −1, with one unpaired electron and 78% of the atoms' spin on one C and one Y, it has 4 Y at 2.30 Å and 1 O at 2.84 Å, where O had 4 Y at 2.24 to 2.29 Å and 1 O at 2.72 Å. At a charge of +3, with one unpaired electron and 71% of the atoms' spin on one C and two Y, it has 1 N at 1.25 Å and 2 Y at 2.35 Å, where O had 4 Y at 2.24 to 2.29 Å and 1 O at 2.72 Å (of which 2 Y are now 2.75 to 3.59 Å away and 1 O is now 3.09 Å away), and lies 1.3 Å off the site. At a charge of +4, it has 1 N at 1.21 Å, where O had 4 Y at 2.24 to 2.29 Å and 1 O at 2.72 Å (of which 4 Y are now 2.49 to 3.97 Å away and 1 O is now 3.35 Å away), and lies 1.5 Å off the site, and one N atom has moved 0.8 Å off its site.", "At a charge of +4, HSE06 leaves a force of 1.4 eV/Å, net of any in the perfect cell, on an atom, so that state might gain up to some tenths of an eV by relaxing.", "No charge more positive than +4 was calculated, though it may reach one, so a level may be missing. Only the nearest neighbours are listed, so longer bonds may be left out.", "HSE06 often makes so wide a gap too narrow, by a few tenths of an eV or, in the widest, by over 2 eV, so levels may lie further from one edge or both than is given, and one just inside the true gap may be missed."], "on_the_method": {"known_error": "Only two deep acceptors' levels were checked, which were 0.06 and 0.13 eV deeper than measured."}}, "run_times": {"this_property": ["Our DFT code, r²SCAN single point (14 atoms, 36 k-points): 8 s on 4 vCPUs (AMD EPYC).", "Our DFT code, HSE06 single point with band energies (14 atoms, 36 k-points, bands at 3 k-points): 80 s on 16 vCPUs (AMD EPYC).", "Our DFT code, r²SCAN single point with band energies (14 atoms, 81 k-points, bands at 4 k-points): 13 s on 4 vCPUs (AMD EPYC).", "Our DFT code, r²SCAN DFPT Γ-point phonons, permittivity and Born charges with their ground state (14 atoms, 60 k-points, further k-points of its own for the field's response): 60 s on 16 vCPUs (AMD EPYC).", "pydefect, finite-size charge corrections, 32 runs: 2 to 3 s each on 4 vCPUs, summing to 75 s.", "Its runs, timed or not, include those on the perfect crystal, and the semilocal search for the defect's structures."]}}